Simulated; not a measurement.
{"formula": "Ti6Ga2C", "space_group": "P-62m", "property": "Bader charges", "method": {"name": "r²SCAN, with Bader's analysis of the density", "program": "our DFT code", "known_error": "In our tests on over 100 crystals, our DFT code's and VASP's mean charges of an element differed by 0.01 e in the median, and by about 0.3 e at most, in perchlorates, where our DFT code's match a calculation with all the electrons."}, "notes": ["Sites are numbered by element in the order of the structure's list, and are given only where an element's atoms differ by 0.05 e or more.", "A Bader charge is not an oxidation state: in a salt it's usually smaller, and in an alloy it also counts how the atoms share the space.", "Our own script averages the atoms' charges, and gives any maximum of the density on a bond between two like atoms of a non-metal or metalloid to those atoms.", "Electrons between the atoms, as in an electride, count as an atom's unless the density has a maximum there."], "caution": "The crystal's structure or ground state is in some doubt; see the notes after the results.", "values": {"mean_charges_e": {"Ti": 0.93, "Ga": -1.7, "C": -2.16}, "charges_of_unlike_sites_e": {"Ti1": 0.88, "Ti2": 0.97}, "mean_basin_volumes_Å3": {"Ti": 12.4, "Ga": 22.0, "C": 14.3}}, "structure": {"cell": {"a": 6.937, "c": 3.188}, "sites": [["Ti", "3f", 0.2319, 0, 0], ["Ti", "3g", 0.6109, 0, 0.5], ["Ga", "2c", "1/3", "2/3", 0], ["C", "1b", 0, 0, 0.5]], "relaxed_in": "r²SCAN", "starting_structure": "a calculated one from the Alexandria database"}, "ground_state": {"method": "r²SCAN", "program": "our DFT code", "energy_above_hull_meV_per_atom": 79, "magnetic_order": "antiferromagnetic", "kind_of_order_is_decided_in_this_method": false}, "notes_on_the_results": {"notes": ["The remaining notes are on the crystal's structure and ground state.", "The magnetic order is undecided, since the lowest states are too close to rank with confidence. Only some starts reach its moments, and DFT often gives such a metal moments that the real one lacks, so this one's may not be real."]}, "run_times": {"this_property": ["Our DFT code, r²SCAN single point with Bader charges (18 atoms, 392 k-points, spin-polarised): 3.3 min on 16 vCPUs (Intel Xeon)."]}}